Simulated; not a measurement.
{"formula": "Ni6SnTe2", "space_group": "I4mm", "property": "orbital make-up of the electronic states", "method": {"name": "r²SCAN, with Löwdin's projections of the states", "program": "our DFT code", "known_error": "In our tests on 61 crystals, our DFT code and VASP agreed within 0.05 eV on a centre and 1 point on a share nine times in ten, but another choice of orbitals often changes a share by 10 to 60% of itself, and typically moves a centre by 0.1 eV, or by 0.3 for an early metal's d and 0.7 for a metal's p."}, "notes": ["Our DFT code projects the states on free atoms' orbitals, made orthogonal by Löwdin's method, and our own script averages over energy, so counts and shares are approximate.", "A shell's centre is the mean energy of the middle 80% of its filled states, over all its element's atoms, and its marks are the means around their 10% and 90% points. Its count includes its share of the bonds, so a formally empty shell has one too.", "Energies are from the Fermi level, and states are counted down to −12 eV, or −17 for Sn 5s, Sn 5p, Te 5s and Te 5p. A shell may have gaps between its marks, so its centre is a mean and needn't be a level. Weight in a distant band can pull a mark far out, and the centre too.", "Densities of states are of both spins, and are converged to about 5%, except beside narrow peaks and in dips. Those at the Fermi level are averaged over about 0.1 eV, so beside a steep edge they take in its tail.", "The rest of the states lies in shells that aren't named, such as most elements' outer s, or in no orbital, as between the atoms. Most metals' empty p shells aren't projected on, so their neighbours' counts and shares take in part of that weight.", "These states are calculated without spin–orbit coupling, which would split Sn 5p and Te 5p."], "caution": "The crystal's structure or ground state is in some doubt; see the notes after the results.", "values": {"filled_shells": {"Ni 3d": {"electrons_per_atom": 8.9, "centre_eV": -1.91, "lower_mark_eV": -3.7, "upper_mark_eV": -0.7}, "Sn 5s": {"electrons_per_atom": 1.4, "centre_eV": -8.88, "lower_mark_eV": -10.4, "upper_mark_eV": -4.1}, "Sn 5p": {"electrons_per_atom": 3.1, "centre_eV": -4.53, "lower_mark_eV": -6.9, "upper_mark_eV": -2.1}, "Te 5s": {"electrons_per_atom": 1.8, "centre_eV": -12.6, "lower_mark_eV": -13.7, "upper_mark_eV": -7.5}, "Te 5p": {"electrons_per_atom": 4.3, "centre_eV": -4.64, "lower_mark_eV": -6.9, "upper_mark_eV": -1.5}}, "states_at_the_fermi_level_per_eV_per_atom": 0.56, "mean_states_per_eV_per_atom_in_ranges_from_the_fermi_level": {"−1.5 to 0 eV": 1.65, "−0.3 to 0 eV": 0.58, "0 to 0.3 eV": 0.59, "0 to 1.5 eV": 0.47}, "shares_at_the_fermi_level_percent": {"Ni 3d": 71, "Te 5p": 16, "Sn 5p": 5, "Te 5s": 1, "Sn 5s": 1, "the rest": 6}, "states_at_the_fermi_level_per_eV_per_atom_of_its_element": {"Ni 3d": 0.59, "Sn 5s": 0.026, "Sn 5p": 0.27, "Te 5s": 0.027, "Te 5p": 0.41}}, "structure": {"cell": {"a": 3.77, "c": 19.149}, "sites": [["Ni", "2a", 0, 0, 0], ["Ni", "2a", 0, 0, 0.307], ["Ni", "4b", 0, 0.5, 0.0929], ["Ni", "4b", 0, 0.5, 0.4053], ["Sn", "2a", 0, 0, 0.4984], ["Te", "2a", 0, 0, 0.1763], ["Te", "2a", 0, 0, 0.8161]], "relaxed_in": "r²SCAN", "starting_structure": "a calculated one from the Materials Project"}, "ground_state": {"method": "r²SCAN", "program": "our DFT code", "energy_above_hull_meV_per_atom": 38, "magnetic_order": "ferromagnetic", "kind_of_order_is_decided_in_this_method": false}, "notes_on_the_results": {"notes": ["Within 1.5 eV of the Fermi level the density of states, per eV and atom and averaged over about 0.1 eV, is highest (3.09) at −1.30 eV. It stays above half of that from −2.98 to −0.93 eV, which reaches beyond those 1.5 eV. Within 1.5 eV of the Fermi level it is lowest (0.18) at the upper end of that range.", "The remaining notes are on the crystal's structure and ground state.", "The magnetic order is undecided, since the lowest states are too close to rank with confidence. DFT often gives a metal weak moments that the real one lacks, so this one's may not be real."]}, "run_times": {"this_property": ["Our DFT code, r²SCAN single point with density of states (9 atoms, 10×10×10 k-mesh, 18×18×18 k-mesh for the density of states, spin-polarised): 3.6 min on 16 vCPUs (AMD EPYC)."]}}